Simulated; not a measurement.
{"formula": "MgZn2Se3", "space_group": "Cc", "property": "point defect", "of": {"defect": "Zn on Se's site", "site": ["Se", "4a", 0.3714, 0.2432, 0.629]}, "method": {"name": "r²SCAN supercell at one k-point, searched from several starting structures in PBEsol, corrected for its size, and set against HSE06's band edges", "program": "VASP 6.6.1, with our DFT code for the band edges and the permittivity, and pydefect 0.10.1 for the correction"}, "notes": ["The remaining notes are on the crystal's structure and ground state.", "The gap in r²SCAN is typically 20 to 30% too narrow, by our tests."], "caution": "Some of these results are doubtful; see the notes after them.", "values": {"host_band_gap_eV": 2.78, "stable_charges": [2, 1, 0, -1], "further_charges_may_be_stable": true, "transition_levels": [{"charges": "+2/+1", "above_valence_band_eV": 1.47, "below_conduction_band_eV": 1.31}, {"charges": "+1/0", "above_valence_band_eV": 1.62, "below_conduction_band_eV": 1.16}, {"charges": "0/-1", "above_valence_band_eV": 2.42, "below_conduction_band_eV": 0.37}], "formation_energy_with_fermi_level_at_valence_band_top_eV": {"+2": -0.16, "+1": 1.31, "0": 2.93, "-1": 5.35, "-2": 8.3}, "formation_energy_with_fermi_level_in_mid_gap_eV": 2.62, "growth_for_these_energies": {"favours_the_defect": "most", "chemical_potentials_from_elements_at_0_K_eV": {"Zn": 0.0, "Se": -1.7}, "in_equilibrium_with": ["the phases into which the crystal would decompose, in its place", "elemental Zn", "solid ZnSe from the Materials Project"]}, "opposite_growth": {"chemical_potentials_from_elements_at_0_K_eV": {"Zn": -1.67, "Se": -0.03}, "in_equilibrium_with": ["the phases into which the crystal would decompose, in its place", "solid MgSe from the Materials Project", "solid ZnSe from the Materials Project", "solid MgSe₂ from the Materials Project"], "adds_to_formation_energy_eV": 3.33}, "unpaired_electrons": {"+2": 0, "+1": 1, "0": 0, "-1": 1}, "capture_of_a_carrier": {"charge_before": 1, "captures": "hole", "zero_phonon_line_eV": 1.47, "relaxation_energy_eV": 0.65, "mean_phonon_energy_meV": 18, "huang_rhys_factor": 36.0, "classical_barrier_to_nonradiative_capture_eV": 0.26, "emission_peak_if_radiative_eV": 0.82, "emission_width_at_300_K_eV": 0.44}}, "structure": {"cell": {"a": 7.051, "b": 12.238, "c": 7.042, "beta": 109.34}, "sites": [["Mg", "4a", 0, 0.0856, 0], ["Zn", "4a", 0.0007, 0.2527, 0.5005], ["Zn", "4a", 0.0019, 0.4172, 0.0005], ["Se", "4a", 0.37, 0.411, 0.1162], ["Se", "4a", 0.3714, 0.2432, 0.629], ["Se", "4a", 0.3861, 0.0824, 0.1296]], "relaxed_in": "r²SCAN", "starting_structure": "a calculated one from the Alexandria database"}, "ground_state": {"method": "r²SCAN", "program": "our DFT code", "energy_above_hull_meV_per_atom": 13, "magnetic_order": "none"}, "notes_on_the_results": {"notes": ["Charges from +2 to −4 were calculated, in a supercell of 48 atoms whose images lie 10.8 Å apart. There, at one mean-value k-point, away from Γ, VASP relaxed 22 defect structures with PBEsol, and then, with r²SCAN, the best at each charge that the defect held. A relaxation stops, often at its first step in the second functional, once it is predicted to gain under 4 meV more in the first or 8 meV in the second, and that gain is counted. One that runs out of steps may have up to 50 meV left. The size correction (after Kumagai and Oba) uses a static permittivity of 8.4 to 8.5 by axis. Of three sites it is on the one that is lowest at a charge of −4, by 0.79 and 0.81 eV in PBEsol. Its other charges were started only there, and on another site its levels may differ.", "Aligned by the mean electrostatic potential, HSE06's valence-band top lies 0.34 eV below r²SCAN's, and its conduction-band bottom 0.14 eV above r²SCAN's, whose gap is 2.31 eV with the supercell's settings. Unless it is said below, a deep level stays put while those edges move, so its depth changes by that edge's shift.", "At a charge of −1, with one unpaired electron and 63% of the atoms' spin on three Zn, it has 3 Zn at 2.38 to 2.40 Å and 1 Mg at 2.70 Å, where Se had 3 Zn at 2.47 Å and 1 Mg at 2.57 Å, and lies 0.4 Å off the site, and one Zn atom has moved 0.9 Å off its site. At a charge of 0, it has 3 Zn at 2.38 to 2.51 Å and 1 Mg at 2.77 Å, where Se had 3 Zn at 2.47 Å and 1 Mg at 2.57 Å, and lies 0.4 Å off the site, and one Zn atom has moved 0.8 Å off its site. At a charge of +1, with one unpaired electron and 59% of the atoms' spin on three Zn, it has 3 Zn at 2.50 to 2.89 Å and 1 Mg at 2.95 Å, where Se had 3 Zn at 2.47 Å and 1 Mg at 2.57 Å, and lies 0.5 Å off the site. At a charge of +2, it has 3 Zn at 2.73 Å and 3 Se at 3.13 to 3.23 Å, where Se had 3 Zn at 2.47 Å and 1 Mg at 2.57 Å (of which 1 Mg is now 3.97 Å away), and lies 1.1 Å off the site.", "At a charge of −2 it or the atoms near it can rearrange, but the best such structure that was found misses being stable by 0.17 eV where it comes nearest: it has 3 Zn at 2.30 to 2.37 Å and 1 Mg at 2.56 Å, where Se had 3 Zn at 2.47 Å and 1 Mg at 2.57 Å, and lies 0.6 Å off the site.", "These energies put the crystal 13 meV per atom above its competing phases of other formulas, which is within the functional's error, so it is taken as level with them, which narrows the chemical potentials' range or fixes them.", "At a charge of +1 the defect can capture a hole from the valence-band top, which frees 1.47 eV. The atoms then move, by 7.2 amu^½ Å in mass-weighted distance, and give 0.65 eV to phonons, so the emission peaks at 0.82 eV. Of that relaxation, 0.14 eV is the correction for the cell's size, mostly for the ions' polarisation beyond it. The motion and its forces are only those within the cell. By the forces that set off that motion, the phonons' mean energy is 18 meV, and so the Huang–Rhys factor is 36. That makes the band 0.26 eV wide at half its height in the cold, and 0.44 eV at 300 K. The two states' parabolas cross 0.26 eV up, which is the classical barrier to capture without light. Any error in HSE06's gap passes into these energies. Stiff modes rule the phonons' mean energy, so the Huang–Rhys factor is a lower bound. In our tests in GaN, this method's emission peaks were 0.15 to 0.9 eV too low.", "A separate search, for the crystal's doping limits, found this defect lower, with a formation energy at the valence-band top of −0.46 eV at a charge of +4, though perhaps on another site. So a stable charge or a level may be missing or wrong here.", "With the Fermi level at the valence-band top, the formation energy is 12.41 eV at a charge of −3 and 16.16 eV at −4. By these runs those charges are never stable, and in a larger cell the defect may not keep them.", "With the Fermi level less than 0.08 eV above the valence-band top its energy is below zero, so it would form until it had pushed the Fermi level back.", "The charge +1 is stable by only 0.07 eV, which is within this method's error, so it may not be stable at all. Only the nearest neighbours are listed, so longer bonds may be left out. HSE06 often makes so wide a gap too narrow, by a few tenths of an eV or, in the widest, by over 2 eV, so levels may lie further from one edge or both than is given, and one just inside the true gap may be missed. The edges' error also passes into the formation energies of charged states, and of those with a shallow or localised carrier."], "on_the_method": {"known_error": "This sort of defect wasn't checked systematically, but donors' levels deeper than 0.1 eV were 0.4 eV from measured ones on average, and anion vacancies' 0.6 eV; formation energies were 0.5 eV off for Schottky and Frenkel pairs, nearly all in halides, and a like calculation of neutral oxygen vacancies was 0.8 eV off."}}, "run_times": {"this_property": ["Our DFT code, r²SCAN single point (12 atoms, 36 k-points): 13 s on 4 vCPUs (AMD EPYC).", "Our DFT code, HSE06 single point (12 atoms, 36 k-points): 69 s on 16 vCPUs (AMD EPYC).", "Our DFT code, r²SCAN single point with band energies (12 atoms, 4×4×4 k-mesh, bands at 4 k-points): 18 s on 4 vCPUs (AMD EPYC).", "Our DFT code, r²SCAN DFPT Γ-point phonons, permittivity and Born charges with their ground state (12 atoms, 60 k-points, 5×5×5 k-mesh for the density and further k-points of its own for the field's response): 1.8 min on 16 vCPUs (AMD EPYC).", "pydefect, finite-size charge corrections, 27 runs: 2 to 4 s each on 4 vCPUs (AMD EPYC), summing to 74 s.", "Its runs, timed or not, include those on the perfect crystal, and any on an element, but not those behind its hull of competing phases."]}}